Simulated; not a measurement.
{"material": "amorphous SiO₂/largely crystalline HfO₂ with an oxide layer of 75% La and 25% Hg", "family": "dipole layers between amorphous silica and largely crystalline hafnia", "design": {"dopant": "La", "codopant": "Hg", "share": 25}, "added_cations_1e14_per_cm2": {"Hg": 1.81, "La": 5.44}, "method": "Learned potentials made this structure. NEP89 quenched the two films, and PET-MAD relaxed them, and then, with every mass set to 25 u, melted the middle of the stack at 5000 K, held it at 3200 K for 4.5 ps, cooled it to 1400 K in 9 ps and then to 100 K, and relaxed it. r²SCAN at 500 eV (PAW, Γ point, dipole correction) then relaxed it for up to 12 steps, towards 0.12 eV/Å. Atoms tagged 0 stayed where the potentials put them, and those tagged 2 moved as one body. The undoped stacks' and crystalline oxides' values were calculated beforehand in the DFT code, with the same PAW files. A threshold shift is the vacuum step of a blank, which is the same stack with a layer of HfO₂, less this stack's.", "check_against_measurements": "This method missed its check: for six elements, differences between mean shifts were 0.32 V off, where 0.25 was allowed and predicting no change gives 0.44. That supports a large change's direction, and not its size. The other quantities are unchecked. No measured shift was compared for Hg.", "limits": "There is no silicon channel, gate metal or fixed charge, and the layer was put at the interface by hand. The potentials have no explicit long-range electrostatics. PET-MAD's energies favour large dipoles more than r²SCAN's do, so it probably exaggerates differences between layers. The slab's free faces can set its gap. The melt's height is fixed by an assumed volume for each oxide, which the added thickness mostly repeats.", "note": "This is one small glass. Its step scatters from glass to glass by 0.6 to 1.2 V, depending on the layer, so only the mean of many is a prediction. A state's shares are as the DFT code divides it among the atoms, and another division would give other shares.", "zero_of_the_shifts": "The blank only adds HfO₂ to HfO₂, which should shift nothing, yet its vacuum step lies 0.26 ± 0.05 V from that of the stack with no layer, for an unknown cause. So the zero of these shifts is unsure by about that much, and those from the blank were mostly more negative than the measured ones.", "threshold_shift_of_all_cells_V": {"mean": -0.756, "standard_error": 0.068, "cells": 102, "mean_from_the_stack_with_no_layer": -0.483}, "r2SCAN": {"vacuum_step_hafnia_less_silica_eV": 0.337, "slab_gap_eV": 2.038, "highest_filled_state_shares": {"O": 0.95, "Si": 0.0, "Hf": 0.05, "La": 0.0, "Hg": 0.0}, "lowest_empty_state_shares": {"O": 0.49, "Si": 0.03, "Hf": 0.02, "La": 0.03, "Hg": 0.43}, "threshold_shift_V": -2.198, "largest_force_left_eV_per_angstrom": 2.114, "dopants": {"Hg": {"effective_coordination_number": 2.98, "oxygen_bond_angstrom": 2.227, "share_of_its_oxygens_on_Si": 0.67, "share_of_its_oxygens_on_Hf": 0.33}, "La": {"effective_coordination_number": 4.66, "oxygen_bond_angstrom": 2.425, "share_of_its_oxygens_on_Si": 0.54, "share_of_its_oxygens_on_Hf": 0.54}}, "Si_O_Si_bridges": 40, "oxygens_on_one_Si": 15, "O_O_bonds": 0}, "structure_from_the_learned_potentials": {"cell_angstrom": [10.5, 10.5, 29.0], "elements": "O O O O Si O Si O O O O O Si O O Si Si Si O Si Si O O O Si O Si O O Si O O O Si O O O O O Si Si O O Si O O O O O Si Si O O O O O O Si Si O Si O O O Si Si O O Si O O Si O Hf Hf O O O O O O O O O O O O Hf O O Hf Hf O O O Hf Hf O O Hf O Hf Hf O Hf Hf Hf Hf O O Hf O Hf O O O O O O O O O O Hf O O O O Hf Hf Hf Hf O O O O Hf O Hf O O Hf O O O La O O Hg La O O O O O O La La O Hg La O La", "tags": "0100111100100001010001101111000100100000111011001000101111110001101011012121122222111221122212221112111211211122221211112111212221121222222121111111111111111111111", "positions_angstrom": [[7.958, 3.794, 7.488], [6.224, 8.634, 9.877], [5.118, 6.359, 5.188], [9.864, 5.05, 5.937], [2.976, 9.527, 9.484], [0.697, 3.042, 9.545], [3.445, 4.302, 10.814], [7.775, 8.584, 12.016], [9.252, 0.925, 7.639], [0.346, 1.408, 5.506], [4.962, 4.068, 11.365], [6.62, 9.999, 7.502], [1.799, 3.466, 8.45], [5.679, 4.941, 7.277], [5.818, 0.955, 5.329], [0.039, 6.73, 11.828], [1.825, 1.175, 6.184], [6.978, 7.652, 10.952], [1.164, 7.209, 6.395], [4.845, 2.131, 5.88], [5.746, 4.946, 5.644], [6.568, 3.388, 9.526], [8.57, 9.272, 14.684], [1.703, 10.051, 6.19], [3.314, 1.405, 11.23], [5.998, 6.675, 11.78], [6.185, 6.033, 13.324], [7.133, 2.533, 11.95], [5.318, 7.782, 7.518], [0.31, 5.913, 6.969], [3.46, 8.271, 5.843], [4.857, 1.616, 10.704], [8.858, 8.914, 8.668], [5.643, 9.071, 8.451], [3.151, 5.81, 11.311], [2.117, 8.838, 8.268], [7.311, 4.863, 5.179], [4.976, 3.59, 5.128], [1.847, 2.175, 7.472], [2.095, 8.552, 6.67], [9.292, 7.431, 9.27], [10.354, 7.661, 10.442], [8.75, 0.761, 10.21], [9.296, 1.217, 6.01], [10.084, 9.374, 17.641], [3.188, 3.976, 9.223], [4.357, 10.012, 8.769], [9.771, 6.56, 7.994], [7.973, 6.793, 9.969], [6.4, 3.652, 7.961], [5.002, 7.804, 5.918], [8.697, 2.614, 5.434], [0.037, 5.195, 11.345], [8.28, 0.032, 5.46], [2.488, 0.436, 10.174], [6.746, 7.392, 14.152], [3.788, 8.078, 13.1], [8.85, 0.004, 8.884], [7.453, 8.796, 13.624], [1.455, 7.373, 12.358], [6.719, 10.214, 5.865], [3.318, 1.574, 5.606], [5.481, 2.404, 7.39], [2.704, 2.956, 11.538], [0.036, 2.522, 15.014], [8.514, 4.124, 5.992], [3.308, 0.692, 12.653], [6.064, 8.851, 5.24], [5.948, 2.83, 10.935], [9.602, 6.923, 13.103], [1.253, 4.799, 7.701], [2.978, 7.381, 11.865], [6.239, 2.334, 22.049], [6.038, 7.74, 18.57], [7.704, 2.332, 23.441], [4.862, 5.51, 14.096], [10.179, 0.703, 20.29], [0.986, 5.835, 22.052], [0.986, 9.339, 22.048], [0.989, 2.338, 22.058], [8.962, 9.348, 21.851], [3.75, 7.588, 23.807], [2.058, 9.378, 18.212], [0.223, 3.646, 16.227], [10.25, 4.015, 20.127], [6.556, 4.08, 23.871], [3.713, 9.349, 21.852], [0.72, 0.393, 18.619], [4.693, 1.325, 14.99], [3.748, 4.086, 23.818], [5.126, 7.583, 22.342], [7.709, 5.831, 23.44], [4.834, 6.28, 17.947], [1.311, 7.587, 23.86], [8.964, 2.335, 21.859], [5.12, 0.585, 22.341], [8.692, 10.276, 16.483], [6.935, 0.718, 16.703], [1.202, 7.506, 16.114], [10.37, 0.588, 22.343], [7.353, 6.475, 19.257], [4.388, 9.988, 13.856], [3.467, 9.386, 19.78], [6.562, 7.582, 23.867], [3.49, 5.866, 19.667], [5.02, 0.416, 16.807], [7.709, 9.336, 23.437], [3.446, 2.136, 19.753], [6.304, 9.956, 13.574], [4.775, 0.605, 20.311], [2.458, 5.835, 23.437], [6.236, 9.334, 22.052], [2.457, 2.336, 23.446], [8.996, 4.086, 23.814], [7.784, 3.744, 19.235], [1.305, 0.584, 23.87], [1.81, 2.027, 18.122], [2.516, 4.05, 19.512], [2.415, 7.562, 19.859], [9.763, 3.336, 13.786], [8.996, 0.584, 23.816], [2.014, 5.294, 14.569], [4.588, 1.934, 18.049], [9.142, 5.762, 19.595], [6.553, 0.585, 23.866], [7.352, 8.453, 17.104], [3.747, 0.588, 23.814], [1.308, 4.088, 23.872], [10.374, 7.587, 22.339], [9.128, 2.425, 19.722], [0.878, 7.624, 18.189], [10.372, 4.084, 22.346], [4.907, 4.149, 20.147], [8.963, 5.837, 21.855], [9.001, 7.588, 23.808], [3.716, 5.832, 21.855], [2.458, 9.339, 23.436], [3.714, 2.34, 21.86], [5.121, 4.081, 22.346], [10.262, 7.351, 20.047], [6.237, 5.83, 22.055], [1.791, 3.973, 17.539], [9.449, 1.412, 18.006], [4.878, 9.422, 18.267], [7.317, 4.908, 13.326], [9.694, 3.147, 11.184], [7.369, 4.479, 16.139], [3.204, 8.369, 10.574], [10.491, 0.048, 12.571], [10.419, 5.935, 15.001], [4.928, 7.649, 20.251], [2.194, 5.979, 17.942], [9.424, 1.353, 15.343], [3.447, 3.981, 16.538], [2.266, 0.529, 20.095], [9.926, 6.085, 17.768], [7.469, 2.916, 14.337], [3.292, 3.344, 14.279], [4.172, 9.307, 15.677], [7.563, 6.493, 16.4], [3.348, 6.822, 15.664], [1.496, 2.016, 14.622], [5.911, 3.971, 18.026]]}, "structure_after_r2SCAN": {"cell_angstrom": [10.5, 10.5, 29.0], "elements": "O O O O Si O Si O O O O O Si O O Si Si Si O Si Si O O O Si O Si O O Si O O O Si O O O O O Si Si O O Si O O O O O Si Si O O O O O O Si Si O Si O O O Si Si O O Si O O Si O Hf Hf O O O O O O O O O O O O Hf O O Hf Hf O O O Hf Hf O O Hf O Hf Hf O Hf Hf Hf Hf O O Hf O Hf O O O O O O O O O O Hf O O O O Hf Hf Hf Hf O O O O Hf O Hf O O Hf O O O La O O Hg La O O O O O O La La O Hg La O La", "tags": "0100111100100001010001101111000100100000111011001000101111110001101011012121122222111221122212221112111211211122221211112111212221121222222121111111111111111111111", "positions_angstrom": [[7.958, 3.794, 7.488], [6.199, 8.562, 9.866], [5.118, 6.359, 5.188], [9.864, 5.05, 5.937], [3.003, 9.462, 9.455], [0.678, 3.156, 9.562], [3.437, 4.166, 10.759], [7.722, 8.268, 11.932], [9.252, 0.925, 7.639], [0.346, 1.408, 5.506], [4.95, 3.903, 11.274], [6.62, 9.999, 7.502], [1.799, 3.466, 8.45], [5.679, 4.941, 7.277], [5.818, 0.955, 5.329], [0.122, 6.824, 11.842], [1.825, 1.175, 6.184], [6.888, 7.431, 10.83], [1.164, 7.209, 6.395], [4.845, 2.131, 5.88], [5.746, 4.946, 5.644], [6.654, 3.324, 9.515], [8.492, 8.776, 14.583], [1.703, 10.051, 6.19], [3.272, 1.317, 11.07], [5.952, 6.348, 11.564], [6.169, 5.536, 13.057], [6.926, 2.06, 11.797], [5.318, 7.782, 7.518], [0.31, 5.913, 6.969], [3.46, 8.271, 5.843], [4.712, 1.564, 10.343], [8.858, 8.914, 8.668], [5.643, 9.071, 8.451], [3.134, 5.681, 11.179], [2.117, 8.838, 8.268], [7.311, 4.863, 5.179], [4.976, 3.59, 5.128], [1.847, 2.175, 7.472], [2.095, 8.552, 6.67], [9.252, 7.406, 9.241], [10.308, 7.599, 10.417], [9.339, 0.643, 10.311], [9.296, 1.217, 6.01], [9.94, 8.758, 17.414], [3.222, 3.893, 9.16], [4.357, 10.012, 8.769], [9.771, 6.56, 7.994], [7.925, 6.677, 9.807], [6.4, 3.652, 7.961], [5.002, 7.804, 5.918], [8.697, 2.614, 5.434], [-0.075, 5.234, 11.714], [8.28, 0.032, 5.46], [2.373, 0.309, 10.136], [6.679, 6.895, 13.951], [3.951, 7.833, 12.939], [9.241, -0.021, 8.957], [7.342, 8.325, 13.53], [1.597, 7.437, 12.174], [6.719, 10.214, 5.865], [3.318, 1.574, 5.606], [5.481, 2.404, 7.39], [2.67, 2.835, 11.458], [-0.168, 1.716, 14.572], [8.514, 4.124, 5.992], [3.467, 0.603, 12.479], [6.064, 8.851, 5.24], [5.856, 2.644, 10.789], [9.853, 7.329, 13.18], [1.253, 4.799, 7.701], [3.118, 7.24, 11.698], [6.039, 1.686, 21.686], [5.89, 7.166, 18.262], [7.503, 1.684, 23.079], [4.886, 4.898, 13.819], [10.001, 0.072, 19.901], [0.785, 5.186, 21.689], [0.786, 8.691, 21.686], [0.788, 1.689, 21.696], [8.761, 8.699, 21.488], [3.55, 6.94, 23.445], [1.926, 8.768, 17.858], [0.363, 2.89, 15.607], [10.055, 3.318, 19.755], [6.356, 3.432, 23.508], [3.513, 8.7, 21.49], [0.636, -0.18, 18.294], [4.799, 1.047, 14.806], [3.548, 3.438, 23.456], [4.926, 6.934, 21.979], [7.508, 5.183, 23.078], [4.713, 5.774, 17.497], [1.111, 6.939, 23.498], [8.764, 1.687, 21.497], [4.92, -0.064, 21.978], [8.444, 9.701, 16.491], [6.774, 0.294, 16.692], [0.96, 7.009, 15.736], [10.17, -0.061, 21.981], [7.194, 5.769, 18.762], [4.374, 9.759, 13.675], [3.312, 8.824, 19.452], [6.361, 6.934, 23.504], [3.312, 5.317, 19.348], [4.871, -0.055, 16.654], [7.508, 8.688, 23.075], [3.239, 1.633, 19.444], [6.298, 9.564, 13.581], [4.58, -0.013, 19.918], [2.258, 5.186, 23.075], [6.035, 8.686, 21.689], [2.256, 1.688, 23.083], [8.796, 3.438, 23.452], [7.633, 3.12, 18.838], [1.104, -0.064, 23.507], [1.621, 1.517, 17.827], [2.256, 3.547, 19.232], [2.191, 6.977, 19.555], [9.64, 2.583, 13.348], [8.795, -0.064, 23.453], [1.921, 4.842, 14.218], [4.385, 1.475, 17.763], [8.966, 5.05, 19.247], [6.353, -0.064, 23.504], [7.26, 7.966, 16.848], [3.546, -0.061, 23.452], [1.107, 3.44, 23.51], [10.173, 6.939, 21.976], [8.899, 1.762, 19.417], [0.715, 7.037, 17.948], [10.172, 3.436, 21.984], [4.688, 3.526, 19.754], [8.763, 5.189, 21.492], [8.8, 6.94, 23.445], [3.515, 5.184, 21.492], [2.257, 8.691, 23.073], [3.513, 1.691, 21.497], [4.92, 3.433, 21.983], [10.038, 6.686, 19.625], [6.037, 5.182, 21.693], [1.497, 3.504, 17.339], [9.323, 0.806, 17.628], [4.736, 8.826, 17.904], [7.41, 4.517, 12.933], [9.44, 3.248, 11.006], [7.384, 3.941, 15.766], [3.362, 8.25, 10.443], [10.797, -1.309, 13.967], [10.32, 5.291, 14.722], [4.744, 6.993, 19.867], [2.12, 5.496, 17.551], [9.107, 0.705, 15.007], [3.154, 3.389, 16.33], [2.097, -0.052, 19.742], [9.973, 5.189, 17.412], [7.202, 2.363, 14.149], [2.975, 2.768, 14.244], [3.837, 9.09, 15.4], [7.539, 5.96, 16.167], [3.177, 6.433, 15.408], [1.109, 0.734, 14.139], [5.739, 3.473, 17.696]]}, "run_times": ["melt and quench of 2 cells with the learned potential PET-MAD, 64 runs (163 atoms): 2,840 to 6,545 s each on 4 vCPUs (AMD EPYC, Intel Xeon).", "r²SCAN relaxation, 112 runs (163 atoms): 130 to 1,193 s each on 16 vCPUs (AMD EPYC, Intel Xeon).", "HSE06 single point, 4 runs (163 atoms): 837 to 1,008 s each on 16 vCPUs (Intel Xeon)."]}